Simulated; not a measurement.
{"formula": "TaAsO4", "space_group": "Pc", "property": "relaxed structure and formation energy", "method": {"name": "r²SCAN", "program": "dft", "known_error": "On oxides and halides in our tests, it missed measured formation enthalpies by 0.07 eV per atom and volumes by 1% on average. Its competing phases and elements may have used any of our builds. Put on one zero, their energies agreed within 0.13 meV per atom in nine of ten, but about one magnetic run in fifty ended in another state."}, "notes": ["A learned potential took the relaxation's first steps, and DFT finished it. No distortion of lower symmetry was looked for, except any that an order of spins or orbitals brings, so the crystal may be unstable against one.", "The values with spin–orbit coupling rest on a further run, with no atom moved. All the others leave it out.", "The hull is built from a list of measured and predicted phases of these elements, in the same method. Most of those were relaxed by a learned potential and then loosely by DFT, which in a few left the potential's cell as it was.", "In our tests the cohesive energies of 22 transition metals missed by 0.4 eV per atom on average, and a compound carries its elements' errors in proportion.", "A label such as O1 counts that element's sites, in the structure's order.", "The formation energy is relative to bcc Ta, black As (not its usual form) and O₂ molecules.", "The relaxed crystal is itself among the listed phases, one from the Materials Project.", "In a wide-gap oxide of Ti, V, Nb, Ta, Mo or W, the gap in r²SCAN is typically 0 to 15% below the measured edge of absorption, by our tests."], "values": {"formation_energy_eV_per_atom": -2.272, "energy_above_hull_meV_per_atom": 59, "cohesive_energy_eV_per_atom": 5.97, "band_gap_eV": 3.07, "gap_is_direct": false, "least_direct_gap_eV": 3.25, "density_g_per_cm3": 6.85, "volume_Å3_per_atom": 12.92, "magnetic_order": "none", "formation_energy_with_spin_orbit_eV_per_atom": -2.269, "band_gap_with_spin_orbit_eV": 3.02, "least_direct_gap_with_spin_orbit_eV": 3.2, "dimensions_of_bonding": 3, "is_polar": true, "nearest_neighbours_Å": {"As–O": 1.81, "Ta–O": 1.91}, "neighbours": {"Ta": "6 O at 1.91 to 2.18 Å [TaO₆ octahedron, uneven bonds, angles 70 to 104°]", "As": "3 O at 1.81 Å [AsO₃ trigonal pyramid]", "O1": "1 As at 1.81 Å and 2 Ta at 2.17 and 2.18 Å", "O2": "1 As at 1.81 Å and 1 Ta at 1.92 Å (As–O–Ta 158°)", "O3": "1 As at 1.81 Å and 1 Ta at 1.91 Å (As–O–Ta 131°)", "O4": "2 Ta at 1.91 and 1.98 Å (119° apart)"}, "shortest_distances_of_other_pairs_Å": {"Ta–Ta": 3.34}, "lowest_mixture_of_other_formulas": [{"formula": "Ta9O21(AsO4)", "space_group": "I-4", "share_of_atoms": 0.648, "formation_energy_eV_per_atom": -2.934, "structure_is_by_analogy": true}, {"formula": "As2O3", "space_group": "P2_1/c", "share_of_atoms": 0.34, "formation_energy_eV_per_atom": -1.265, "structure_is_from": "the Materials Project"}, {"formula": "As", "share_of_atoms": 0.012}], "energy_above_that_mixture_meV_per_atom": 59}, "structure": {"cell": {"a": 5.088, "b": 5.487, "c": 5.664, "beta": 101.32}, "sites": [["Ta", "2a", 0, 0.1617, 0], ["As", "2a", 0.4491, 0.3128, 0.5868], ["O", "2a", 0.238, 0.1119, 0.7232], ["O", "2a", 0.2455, 0.4212, 0.109], ["O", "2a", 0.7094, 0.3632, 0.85], ["O", "2a", 0.8493, 0.1043, 0.2781]], "relaxed_in": "r²SCAN", "before_relaxation": {"source": "a calculated one from the Materials Project", "space_group": "Pc", "cell": {"a": 5.127, "b": 5.578, "c": 5.713, "beta": 100.9}, "sites": [["Ta", "2a", 0, 0.1589, 0], ["As", "2a", 0.4528, 0.3214, 0.588], ["O", "2a", 0.2341, 0.1161, 0.7211], ["O", "2a", 0.2497, 0.4117, 0.1206], ["O", "2a", 0.7148, 0.3678, 0.8567], ["O", "2a", 0.8422, 0.0993, 0.2761]]}}, "notes_on_the_results": {"notes": ["Through its 6 O, Ta shares edges with 2 Ta, and corners with 4 As. Through its 3 O, As shares corners with 4 Ta.", "Another structure of this formula, one built by analogy with a form of BiTaO₄, in space group P-1, lies 35 meV per atom below the crystal. That structure has a formation energy of −2.307 eV per atom and 13.6 Å³ per atom, and is listed with 24 atoms in its primitive cell. On its own mesh of k-points, that structure's gap is 3.1 eV in r²SCAN.", "No moments survive from a start with parallel spins.", "The band gap is indirect, from the zone-boundary point k = (0.5, 0.5, 0) to a point near k = (0.52, 0.5, −0.31). The least direct gap lies at a point near k = (0.47, 0.5, −0.16). Here k is in the reciprocal axes of the conventional cell."]}, "run_times": {"relaxation_and_ground_state": ["The learned potential PET-MAD, first guess at the structure, which DFT may not use (12 atoms): 14 s on 4 vCPUs (AMD EPYC).", "r²SCAN single point, 3 runs (12 atoms): from 7 s (40 k-points) to 21 s (280 k-points) on 4 vCPUs, summing to 42 s.", "r²SCAN relaxation (12 atoms, 60 k-points, 7 steps): 17 s on 4 vCPUs (Intel Xeon).", "r²SCAN single point with band energies (12 atoms, 60 k-points, bands at 131 k-points): 11 s on 16 vCPUs (AMD EPYC).", "r²SCAN single point with band energies, 2 runs (12 atoms, 60 k-points): 11 s (bands at 43 k-points) and 11 s (bands at 11 k-points) on 4 vCPUs.", "r²SCAN+SOC single point with band energies (12 atoms, 40 k-points, bands at 15 k-points): 9 s on 16 vCPUs (AMD EPYC).", "Together these used 12 vCPU-minutes."]}}